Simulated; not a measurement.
{"series": "Guests put into the same voids of amorphous Ta₅₀N₃₂O₁₈, in which only the guest changes", "guest": "Hf", "host": "amorphous Ta₅₀N₃₂O₁₈", "what": "One extra Hf atom, put in turn into each cell's roomiest void and the roomiest that lies 4.5 Å or more from that, and the lowest way that was found out of the place in which it comes to rest. That can be the site of a host atom, which it has pushed away. These are single hops, often uphill or with neighbours moving too, and not a path across the film.", "method": "Plane-wave PAW DFT in our DFT code, in neutral cells at the host's own lattice, with a Gaussian smearing of 0.1 eV and no vibrational terms. r²SCAN relaxed the atoms to about 0.025 eV/Å, and ran climbing-image elastic bands to 0.06, at the one k-point (¼, ¼, ¼) and without the program's default test that a top has only one unstable direction. Its energies are single points with a search for lower electronic states, on a shifted 2×2×2 mesh, with a smooth cutoff centred on 540 eV, and are extrapolated to no smearing. PBEsol and RPBE have the same structures, scaled to the host's volume in that functional, with no relaxation or search of their own, so a very low barrier can come out negative. They start from r²SCAN's state, or for a foreign guest from V to Ni afresh, with a moment on it.", "search": "The learned potential PET-MAD-S 1.6 let the guest fall, up to six times, to any lower state that it found within 2 Å or behind a barrier under 0.3 eV. It then pulled it in up to 16 directions until it rested in a well 2 Å or more away, and relaxed up to six of those paths. r²SCAN ran up to four of the lowest. From r²SCAN's start, another learned potential then made bands to up to 32 points around the guest, and r²SCAN ran up to three of the lowest. Where r²SCAN met a lower start, both searches proposed again from there, for up to six rounds in all. r²SCAN's lowest band from the last start that moves the guest 1.8 Å or more is given, with any that ends in a well preferred. In 1 of the voids a like guest's result pointed to a much lower path or site, so its path, or its whole structure with this guest in its place, was tried too, with more rounds from any lower start. ", "definitions": "The solution energy is the cell's with the guest, less the host's and that of an atom of the guest's element. Where the host relaxed to a lower state once the guest was taken out, that state is the reference (host_settled_by_eV). The barrier is the path's top over its start, and the top over the element is the sum of those two. Any settling of the glass along the path counts in its top and end. An element's reference is its crystal, relaxed in each functional: hexagonal close-packed Hf. A rate is (kT/h) exp(−barrier/kT), with that prefactor assumed, for a guest that is already at the start. It ignores the hop back, and so is no rate of diffusion. Neighbours lie within 0.45 Å of the sum of the two covalent radii. Charges and volumes are Bader's, and are null where the program warned of unstable basins at or beside the guest, and for Be, whose charges proved erratic. Moments are Hirshfeld's, and in a host that is otherwise no magnet a small one on the cell alone may be an artefact. atoms_near lists those within 3.6 Å of the guest, by their x, y and z from it in Å. band is at the one k-point, and gives each image's distance of the guest from its start in Å, and its energy in eV. Of the other bands, an unfinished one was usually stopped as too high, so its top is no saddle, and one to no well ends under 0.05 eV below its top. band's_warnings are the program's own codes. estimated_change_at_a_relaxed_volume_eV comes from the pressures and the bulk modulus, and isn't included in any value.", "lab_check": "This missed its check. It rests on three loose measurements of Cu's activation energy, with a mark of 25% on average. The last probably includes the energy of solution, and our mean top over the element is 58% under it. We found no value that we could use for amorphous Ta–N, Ta–Si–N, Ti–Si–N, W–N or a carbide. In 32 scored cases in metallic glasses the same barrier was on average 53% off, and too low in all. So these single hops' barriers and rates shouldn't be taken for those of long-range diffusion. No solution energy was checked.", "known_errors": "Sites differ, so in nitrides and carbides a case's mean solution energy has a standard error of about 0.24 eV (34% of its typical size), and its mean barrier one of 0.23 eV (18%). In other hosts those are 0.16 eV (26%) and 0.18 eV (16%). A missed path leaves a barrier too high, and a missed site leaves a solution energy too high and usually its barrier too low. A settling of the glass that no run exposed counts as binding, and leaves a solution energy too low. The later rounds of the search lowered the first round's top by over 0.1 eV in 161 of 791 voids. In 5% of hops the motion across the top is chiefly the host's, so the barrier of the guest's own step may differ. In 15 cases, a search twice as hard from another seed moved 90 solution energies by a mean of 0.24 eV (31% of their mean size): 22 down and 14 up by over 0.1 eV, and at worst by 2.0. It moved 88 barriers by a mean of 0.29 eV (22% of their mean size): 22 down and 24 up by over 0.1 eV, and at worst by 2.5. It moved those 15 cases' mean barriers by a mean of 0.16 eV (12% of their mean size). Going from the one k-point to the mesh moved 1309 barriers of voids and vacancies by a mean of 0.05 eV (5% of their mean size), and a 3×3×3 mesh then moved 16 voids' barriers by a mean of 0.02 eV (1% of their mean size). VASP's r²SCAN, on the same structures, differed from 23 barriers by a mean of 0.005 eV (0.5% of their mean size). The test of a top's order left 13 voids' barriers unchanged, 12 of them in metallic glasses. Three more, in trial cells of nitrides, gave no comparison, as the repeat found a lower start. No larger cell was tried.", "the_host": {"cells": "3 periodic cells with no surface, chosen from four or five for a low energy and no strong Bragg peak, though so small a cell can be partly ordered or demixed. Learned potentials quenched them from the melt (NEP89, under 1 GPa, at about 100 and 600 K/ps; PET-MAD-S 1.6 at about 300 K/ps), with springs to keep hot anions from pairing. The learned PET-MAD-S 1.6 annealed each briefly and kept whichever of 410 or more local disturbances, swaps of unlike atoms among them, lowered it, and r²SCAN relaxed it to about zero stress. Such a glass can still settle further, and a deposited film can be more porous, less pure or crystalline.", "atoms_in_a_cell": {"N": 36, "O": 20, "Ta": 56}, "in_r²SCAN_without_spin": {"density_g_cm3": 13.16, "one_cell's_rough_bulk_modulus_GPa": 230, "states_at_the_Fermi_level_per_eV_and_atom": 0.28, "mean_Bader_charges_e": {"N": -1.71, "O": -1.29, "Ta": 1.56}}}, "over_the_voids": {"solution_energy_eV": {"count": 6, "mean": {"r²SCAN": -1.38, "PBEsol": -1.57, "RPBE": -0.8}, "r²SCAN's_range": [-2.27, -0.16], "r²SCAN's_standard_error": 0.29, "methods'_agreement_beyond_0.05_eV": {"on_each_member's_sign": {"agree": 5, "disagree": 1}, "on_each_pair's_order": {"agree": 12, "disagree": 2, "too_close_to_tell": 1}}}, "barrier_eV": {"count": 6, "mean": {"r²SCAN": 0.96, "PBEsol": 0.95, "RPBE": 0.94}, "r²SCAN's_range": [0.73, 1.31], "r²SCAN's_standard_error": 0.09, "methods'_agreement_beyond_0.05_eV": {"on_each_member's_sign": {"agree": 6, "disagree": 0}, "on_each_pair's_order": {"agree": 8, "disagree": 4, "too_close_to_tell": 3}}}, "top_over_the_element_eV": {"count": 6, "mean": {"r²SCAN": -0.41, "PBEsol": -0.62, "RPBE": 0.14}, "r²SCAN's_range": [-1.15, 1.15], "r²SCAN's_standard_error": 0.34, "methods'_agreement_beyond_0.05_eV": {"on_each_member's_sign": {"agree": 3, "disagree": 2, "too_close_to_tell": 1}, "on_each_pair's_order": {"agree": 12, "disagree": 1, "too_close_to_tell": 2}}}}, "voids": [{"cell": 1, "solution_energy_eV": {"r²SCAN": -0.16, "PBEsol": -0.37, "RPBE": 0.17}, "barrier_eV": {"r²SCAN": 1.31, "PBEsol": 1.41, "RPBE": 1.22}, "top_over_the_element_eV": {"r²SCAN": 1.15, "PBEsol": 1.04, "RPBE": 1.39}, "end_over_start_eV": {"r²SCAN": -1.62, "PBEsol": -1.51, "RPBE": -1.18}, "log10_of_the_hop's_rate_per_s": {"100 °C": {"r²SCAN": -4.8, "PBEsol": -6.1, "RPBE": -3.6, "spread": 2.5}, "400 °C": {"r²SCAN": 3.4, "PBEsol": 2.6, "RPBE": 4.0, "spread": 1.4}}, "in_r²SCAN": {"start's_distance_from_the_void_Å": 0.5, "at_the_start": {"neighbours": {"N": {"count": 2, "shortest_Å": 2.13, "mean_Å": 2.22}, "O": {"count": 3, "shortest_Å": 2.06, "mean_Å": 2.22}, "Ta": {"count": 10, "shortest_Å": 2.86, "mean_Å": 3.09}}, "charge_e": 1.64, "volume_Å³": 12.8, "moment_μB": 0.0, "atoms_near": "O -0.96 -0.46 1.76; N -0.51 0.27 -2.05; O 0.57 2.05 0.40; N -1.81 -1.31 -0.61; O 1.10 -1.81 1.19; Ta -0.37 -2.00 -2.01; O 1.59 0.64 2.29; Ta -1.18 -2.44 0.96; Ta -0.25 2.40 -1.59; Ta -2.63 0.40 -1.32; Ta 2.53 -1.66 -0.47; Ta 2.79 1.47 0.00; Ta 0.12 2.05 2.41; Ta 1.30 0.27 -2.94; O 1.84 1.94 -1.81; Ta -2.80 0.61 1.64; Ta 0.54 -1.19 3.14; N -0.13 -3.52 -0.34; O 3.51 -0.25 0.64"}, "host_atoms_displaced_over_1_Å_at_the_start": {}, "rise_in_the_cell's_pressure_on_insertion_GPa": 2.41, "estimated_change_at_a_relaxed_volume_eV": {"solution_energy": -0.11, "barrier": -0.02}, "at_the_top": {"neighbours": {"N": {"count": 1, "shortest_Å": 2.4, "mean_Å": 2.4}, "O": {"count": 6, "shortest_Å": 2.01, "mean_Å": 2.25}, "Ta": {"count": 8, "shortest_Å": 2.81, "mean_Å": 3.16}}, "charge_e": 2.15, "volume_Å³": 11.3, "moment_μB": 0.0, "atoms_near": "O 2.00 0.08 -0.20; O -0.65 1.96 0.25; O -1.61 -0.37 1.41; O 0.35 -1.95 1.07; O 0.66 0.50 2.12; N -1.46 0.17 -1.90; O 0.79 1.64 -1.98; Ta 1.82 -2.00 -0.76; Ta -1.21 2.22 -1.75; Ta -0.87 1.87 2.30; Ta -1.40 -1.95 -2.03; Ta -1.88 -2.44 0.81; Ta 0.22 -0.01 -3.20; Ta -0.40 -1.27 2.97; N -2.98 -1.38 -0.56; N 2.01 -0.78 -2.65; Ta 2.75 1.03 -1.99"}, "moving_most_across_the_top": "Ta, 3.5 Å from the guest", "at_the_end": {"neighbours": {"O": {"count": 7, "shortest_Å": 2.0, "mean_Å": 2.14}, "Ta": {"count": 11, "shortest_Å": 3.14, "mean_Å": 3.5}}, "charge_e": 2.6, "volume_Å³": 10.3, "moment_μB": 0.0}, "jump_Å": 2.94, "neighbours_left_behind": 9, "other_atoms_that_moved_over_1_Å": ["Ta 2.8"], "band": [[0.0, 0.0], [0.1, 0.85], [0.0, 0.18], [0.1, 0.8], [0.3, 0.72], [0.7, 0.75], [0.8, 0.88], [0.9], [1.3, 0.77], [2.0, 0.77], [2.9, -1.79]], "other_bands'_tops_eV": ["1.54", "1.78 (unfinished)", "4.17 (unfinished)", "4.25 (unfinished)"], "moved_with_spin": false, "rise_in_the_cell's_pressure_from_start_to_top_GPa": 0.19}}, {"cell": 1, "solution_energy_eV": {"r²SCAN": -1.22, "PBEsol": -1.29, "RPBE": -0.64}, "barrier_eV": {"r²SCAN": 0.73, "PBEsol": 0.59, "RPBE": 0.79}, "top_over_the_element_eV": {"r²SCAN": -0.49, "PBEsol": -0.7, "RPBE": 0.15}, "end_over_start_eV": {"r²SCAN": 0.14, "PBEsol": -0.06, "RPBE": 0.27}, "log10_of_the_hop's_rate_per_s": {"100 °C": {"r²SCAN": 3.0, "PBEsol": 4.9, "RPBE": 2.2, "spread": 2.7}, "400 °C": {"r²SCAN": 7.7, "PBEsol": 8.7, "RPBE": 7.2, "spread": 1.5}}, "in_r²SCAN": {"start's_distance_from_the_void_Å": 1.4, "at_the_start": {"neighbours": {"N": {"count": 1, "shortest_Å": 2.37, "mean_Å": 2.37}, "O": {"count": 4, "shortest_Å": 1.99, "mean_Å": 2.07}, "Ta": {"count": 10, "shortest_Å": 2.77, "mean_Å": 3.36}}, "charge_e": 2.11, "volume_Å³": 12.4, "moment_μB": 0.0, "atoms_near": "O -0.26 1.52 -1.26; O 1.92 0.33 0.56; O 0.60 -1.93 -0.23; O -1.28 -0.97 -1.55; N 0.01 -0.78 2.24; Ta -1.89 -0.15 2.02; Ta -0.79 -2.58 1.37; Ta 1.98 -1.04 2.15; O 0.47 2.84 1.21; O 0.85 -0.72 -2.94; Ta -2.43 1.77 -1.18; Ta 0.13 -2.44 -2.20; Ta -2.99 -1.58 -0.39; O 2.02 1.27 -2.62; O -1.35 1.65 2.85; Ta 0.12 1.37 -3.30"}, "host_atoms_displaced_over_1_Å_at_the_start": {}, "rise_in_the_cell's_pressure_on_insertion_GPa": 1.67, "estimated_change_at_a_relaxed_volume_eV": {"solution_energy": -0.05, "barrier": 0.01}, "at_the_top": {"neighbours": {"N": {"count": 1, "shortest_Å": 2.17, "mean_Å": 2.17}, "O": {"count": 5, "shortest_Å": 1.97, "mean_Å": 2.2}, "Ta": {"count": 7, "shortest_Å": 2.79, "mean_Å": 3.31}}, "charge_e": 2.37, "volume_Å³": 11.3, "moment_μB": 0.0, "atoms_near": "O -0.02 1.93 -0.38; O 1.67 -0.74 -0.76; O 0.57 0.33 1.97; N -0.52 -1.96 0.77; O -1.81 0.51 1.21; O -0.62 0.41 -2.60; Ta -2.43 -1.34 0.28; Ta 1.47 -2.38 0.52; O 2.51 1.64 0.29; Ta -1.59 2.77 0.75; Ta -0.96 0.16 3.18; O 0.14 -2.93 -1.77; Ta -0.27 2.48 -2.39; O 1.87 2.06 -2.26; Ta 1.24 3.32 0.57"}, "moving_most_across_the_top": "the guest", "at_the_end": {"neighbours": {"N": {"count": 1, "shortest_Å": 2.23, "mean_Å": 2.23}, "O": {"count": 5, "shortest_Å": 1.95, "mean_Å": 2.09}, "Ta": {"count": 7, "shortest_Å": 2.78, "mean_Å": 3.32}}, "charge_e": 2.49, "volume_Å³": 10.6, "moment_μB": 0.0}, "jump_Å": 2.72, "neighbours_left_behind": 10, "other_atoms_that_moved_over_1_Å": [], "band": [[0.0, 0.0], [0.1, 0.03], [0.9, 0.07], [1.4, 0.11], [1.4, 0.11], [1.3, 0.11], [1.4, 0.26], [2.0, 0.73], [2.4, 0.4], [2.7, 0.12]], "other_bands'_tops_eV": ["0.73", "1.21 (unfinished)"], "moved_with_spin": false, "rise_in_the_cell's_pressure_from_start_to_top_GPa": -0.17}}, {"cell": 2, "solution_energy_eV": {"r²SCAN": -2.27, "PBEsol": -2.35, "RPBE": -1.35}, "barrier_eV": {"r²SCAN": 1.12, "PBEsol": 0.7, "RPBE": 0.76}, "top_over_the_element_eV": {"r²SCAN": -1.15, "PBEsol": -1.65, "RPBE": -0.58}, "end_over_start_eV": {"r²SCAN": 0.78, "PBEsol": 0.32, "RPBE": 0.42}, "log10_of_the_hop's_rate_per_s": {"100 °C": {"r²SCAN": -2.2, "PBEsol": 3.4, "RPBE": 2.6, "spread": 5.6}, "400 °C": {"r²SCAN": 4.8, "PBEsol": 7.9, "RPBE": 7.4, "spread": 3.1}}, "host_settled_by_eV": {"r²SCAN": 0.1}, "in_r²SCAN": {"start's_distance_from_the_void_Å": 1.4, "at_the_start": {"neighbours": {"N": {"count": 2, "shortest_Å": 2.22, "mean_Å": 2.36}, "O": {"count": 5, "shortest_Å": 2.06, "mean_Å": 2.12}, "Ta": {"count": 10, "shortest_Å": 3.01, "mean_Å": 3.44}}, "charge_e": 2.56, "volume_Å³": 10.0, "moment_μB": 0.0, "atoms_near": "O -1.63 0.38 1.20; O 1.84 -0.91 0.49; O -0.55 -2.04 0.13; O 1.51 1.21 -0.93; O -0.70 -0.40 -2.00; N 0.69 1.38 1.59; N -0.89 2.18 -0.82; Ta 0.23 1.56 -2.56; Ta 2.85 -0.32 -1.16; Ta -1.34 2.51 1.32; O 0.02 -1.79 2.82; O -3.13 -1.28 -0.13; Ta 1.85 2.77 0.67; N -3.09 0.83 -1.26; Ta 1.98 -1.75 2.26; Ta 0.75 -1.46 -3.07; Ta -1.51 -0.36 3.23"}, "host_atoms_displaced_over_1_Å_at_the_start": {"N": 1, "O": 1, "Ta": 1}, "rise_in_the_cell's_pressure_on_insertion_GPa": 0.31, "estimated_change_at_a_relaxed_volume_eV": {"solution_energy": 0.01, "barrier": 0.0}, "at_the_top": {"neighbours": {"N": {"count": 1, "shortest_Å": 2.19, "mean_Å": 2.19}, "O": {"count": 5, "shortest_Å": 2.07, "mean_Å": 2.23}, "Ta": {"count": 9, "shortest_Å": 2.93, "mean_Å": 3.43}}, "charge_e": 2.45, "volume_Å³": 11.3, "moment_μB": 0.0}, "moving_most_across_the_top": "the guest", "at_the_end": {"neighbours": {"N": {"count": 2, "shortest_Å": 2.13, "mean_Å": 2.37}, "O": {"count": 5, "shortest_Å": 2.11, "mean_Å": 2.24}, "Ta": {"count": 8, "shortest_Å": 2.99, "mean_Å": 3.37}}, "charge_e": 2.52, "volume_Å³": 11.1, "moment_μB": 0.0}, "jump_Å": 2.04, "neighbours_left_behind": 9, "other_atoms_that_moved_over_1_Å": ["O 1.7", "Ta 1.1", "N 1.1", "Ta 1.1", "Ta 1.1"], "band": [[0.0, 0.0], [0.0, 0.24], [0.2, 0.77], [0.6, 1.12], [0.9, 0.83], [1.3, 0.83], [1.8, 1.19], [2.0, 0.89], [2.0, 0.68], [2.0, 0.72], [2.0, 0.85]], "band's_warnings": ["neb_end_point"], "other_bands'_tops_eV": ["2.35", "2.34 (unfinished)", "2.99 (unfinished)"], "moved_with_spin": false, "rise_in_the_cell's_pressure_from_start_to_top_GPa": 0.01}}, {"cell": 2, "solution_energy_eV": {"r²SCAN": -1.64, "PBEsol": -2.11, "RPBE": -1.3}, "barrier_eV": {"r²SCAN": 0.86, "PBEsol": 0.91, "RPBE": 0.76}, "top_over_the_element_eV": {"r²SCAN": -0.78, "PBEsol": -1.2, "RPBE": -0.55}, "end_over_start_eV": {"r²SCAN": -0.46, "PBEsol": -0.24, "RPBE": -0.38}, "log10_of_the_hop's_rate_per_s": {"100 °C": {"r²SCAN": 1.3, "PBEsol": 0.5, "RPBE": 2.7, "spread": 2.2}, "400 °C": {"r²SCAN": 6.7, "PBEsol": 6.3, "RPBE": 7.5, "spread": 1.2}}, "in_r²SCAN": {"start's_distance_from_the_void_Å": 4.1, "at_the_start": {"neighbours": {"N": {"count": 2, "shortest_Å": 2.05, "mean_Å": 2.12}, "O": {"count": 3, "shortest_Å": 2.02, "mean_Å": 2.14}, "Ta": {"count": 11, "shortest_Å": 3.02, "mean_Å": 3.38}}, "charge_e": 2.23, "volume_Å³": 11.5, "moment_μB": 0.0, "atoms_near": "O -0.90 -0.02 1.81; N -1.35 1.22 -0.96; O -1.47 -1.51 -0.16; N 1.45 0.92 -1.36; O 1.51 -1.71 -0.08; Ta -0.05 1.64 2.54; Ta -0.12 1.72 -2.58; Ta 3.07 -0.21 -0.45; Ta 1.72 2.62 0.01; Ta -0.26 -3.12 -0.32; O -0.84 -0.18 -3.07; O -0.12 -2.75 1.82; Ta -1.37 3.06 -0.04; Ta 2.00 -2.00 2.07; O 0.01 -2.66 -2.29; Ta 2.68 0.90 2.23"}, "host_atoms_displaced_over_1_Å_at_the_start": {"N": 2, "O": 3, "Ta": 2}, "rise_in_the_cell's_pressure_on_insertion_GPa": 0.91, "estimated_change_at_a_relaxed_volume_eV": {"solution_energy": -0.02, "barrier": -0.03}, "at_the_top": {"neighbours": {"N": {"count": 2, "shortest_Å": 2.04, "mean_Å": 2.41}, "O": {"count": 4, "shortest_Å": 1.99, "mean_Å": 2.15}, "Ta": {"count": 5, "shortest_Å": 2.98, "mean_Å": 3.16}}, "charge_e": 2.49, "volume_Å³": 11.8, "moment_μB": 0.0, "atoms_near": "O -0.87 -1.15 1.37; O -0.12 0.54 -1.91; N -0.46 1.95 0.40; O 0.98 -1.60 -0.96; O -2.51 0.13 -0.06; N 2.27 1.61 -0.04; O 2.42 -1.06 1.31; Ta 0.81 -2.50 1.40; Ta 0.79 2.66 -1.18; Ta 1.22 -0.70 -2.85; Ta -2.52 2.14 -0.07; Ta -2.70 -0.43 1.93"}, "moving_most_across_the_top": "the guest", "at_the_end": {"neighbours": {"O": {"count": 6, "shortest_Å": 2.03, "mean_Å": 2.14}, "Ta": {"count": 9, "shortest_Å": 3.04, "mean_Å": 3.44}}, "charge_e": 2.56, "volume_Å³": 11.2, "moment_μB": 0.0}, "jump_Å": 3.77, "neighbours_left_behind": 12, "other_atoms_that_moved_over_1_Å": [], "band": [[0.0, 0.0], [0.2, 0.08], [0.2, 0.03], [0.2, 0.65], [0.9, 0.67], [1.3, 0.18], [1.7, 0.91], [2.2, 0.53], [2.8, 0.35], [3.4, 0.05], [3.8, -0.39]], "other_bands'_tops_eV": ["0.91", "1.46 (unfinished)", "1.94 (unfinished)", "3.44 (unfinished)"], "moved_with_spin": false, "rise_in_the_cell's_pressure_from_start_to_top_GPa": 0.58}}, {"cell": 3, "solution_energy_eV": {"r²SCAN": -1.79, "PBEsol": -1.81, "RPBE": -1.12}, "barrier_eV": {"r²SCAN": 0.83, "PBEsol": 1.08, "RPBE": 1.1}, "top_over_the_element_eV": {"r²SCAN": -0.96, "PBEsol": -0.73, "RPBE": -0.02}, "end_over_start_eV": {"r²SCAN": 0.37, "PBEsol": 0.61, "RPBE": 0.66}, "log10_of_the_hop's_rate_per_s": {"100 °C": {"r²SCAN": 1.7, "PBEsol": -1.6, "RPBE": -1.9, "spread": 3.6}, "400 °C": {"r²SCAN": 7.0, "PBEsol": 5.1, "RPBE": 4.9, "spread": 2.1}}, "in_r²SCAN": {"start's_distance_from_the_void_Å": 2.3, "at_the_start": {"neighbours": {"N": {"count": 2, "shortest_Å": 2.06, "mean_Å": 2.18}, "O": {"count": 3, "shortest_Å": 2.05, "mean_Å": 2.34}, "Ta": {"count": 8, "shortest_Å": 3.04, "mean_Å": 3.32}}, "charge_e": 2.08, "volume_Å³": 14.0, "moment_μB": 0.0}, "host_atoms_displaced_over_1_Å_at_the_start": {}, "rise_in_the_cell's_pressure_on_insertion_GPa": 0.31, "estimated_change_at_a_relaxed_volume_eV": {"solution_energy": 0.0, "barrier": -0.02}, "at_the_top": {"neighbours": {"N": {"count": 2, "shortest_Å": 2.05, "mean_Å": 2.07}, "O": {"count": 4, "shortest_Å": 2.07, "mean_Å": 2.42}, "Ta": {"count": 7, "shortest_Å": 2.89, "mean_Å": 3.47}}, "charge_e": 2.5, "volume_Å³": 12.3, "moment_μB": 0.0, "atoms_near": "N 0.00 -2.03 -0.26; O 1.02 1.52 -0.96; N -1.77 1.04 0.41; O 1.19 1.07 1.42; O 2.40 -0.96 0.49; O -0.85 0.15 -2.72; Ta -0.44 2.84 0.31; O -2.09 -1.71 1.55; Ta 2.82 1.53 0.17; O 0.36 -2.01 2.58; Ta 1.71 -2.87 0.80; N 1.83 -1.43 -2.65"}, "moving_most_across_the_top": "the guest", "at_the_end": {"neighbours": {"N": {"count": 2, "shortest_Å": 2.02, "mean_Å": 2.09}, "O": {"count": 4, "shortest_Å": 2.12, "mean_Å": 2.34}, "Ta": {"count": 8, "shortest_Å": 3.17, "mean_Å": 3.45}}, "charge_e": 2.48, "volume_Å³": 12.1, "moment_μB": 0.0}, "jump_Å": 2.77, "neighbours_left_behind": 8, "other_atoms_that_moved_over_1_Å": ["N 1.3"], "band": [[0.0, 0.0], [0.6, 0.25], [1.1, 0.18], [0.9, 0.16], [0.9, 0.0], [1.1, 0.22], [1.5, 0.12], [1.9, 0.19], [2.4, 0.83], [2.6, 0.65], [2.8, 0.4]], "band's_warnings": ["neb_end_point"], "other_bands'_tops_eV": ["0.95", "1.49 (unfinished)", "1.98 (unfinished)", "3.90 (unfinished)"], "moved_with_spin": false, "rise_in_the_cell's_pressure_from_start_to_top_GPa": -1.44}}, {"cell": 3, "doubts": ["Some of these results are doubtful; see the notes after them."], "solution_energy_eV": {"r²SCAN": -1.2, "PBEsol": -1.48, "RPBE": -0.57}, "barrier_eV": {"r²SCAN": 0.95, "PBEsol": 1.02, "RPBE": 0.99}, "top_over_the_element_eV": {"r²SCAN": -0.25, "PBEsol": -0.46, "RPBE": 0.42}, "end_over_start_eV": {"r²SCAN": 0.77, "PBEsol": 0.97, "RPBE": 0.87}, "log10_of_the_hop's_rate_per_s": {"100 °C": {"r²SCAN": 0.1, "PBEsol": -0.9, "RPBE": -0.5, "spread": 1.0}, "400 °C": {"r²SCAN": 6.0, "PBEsol": 5.5, "RPBE": 5.7, "spread": 0.5}}, "in_r²SCAN": {"start's_distance_from_the_void_Å": 3.0, "at_the_start": {"neighbours": {"N": {"count": 3, "shortest_Å": 2.08, "mean_Å": 2.15}, "O": {"count": 2, "shortest_Å": 2.11, "mean_Å": 2.14}, "Ta": {"count": 8, "shortest_Å": 2.85, "mean_Å": 3.29}}, "charge_e": 2.24, "volume_Å³": 12.2, "moment_μB": 0.0, "atoms_near": "N -0.46 2.03 -0.05; O 2.01 0.03 -0.63; O 1.28 -0.22 1.73; N -1.31 0.22 -1.72; N -1.64 -0.82 1.20; Ta 0.07 1.81 -2.19; Ta -2.72 -0.89 -0.70; Ta -0.34 -0.64 2.96; O 0.93 -2.89 0.33; O -1.63 -2.68 -0.70; Ta 3.19 0.28 1.01; Ta -1.08 -2.93 1.29; Ta -1.83 2.42 1.60; O 2.58 2.27 0.43; N -0.51 1.68 3.01; O 1.63 0.76 -3.09"}, "host_atoms_displaced_over_1_Å_at_the_start": {}, "rise_in_the_cell's_pressure_on_insertion_GPa": 0.33, "estimated_change_at_a_relaxed_volume_eV": {"solution_energy": 0.0, "barrier": 0.0}, "at_the_top": {"neighbours": {"N": {"count": 1, "shortest_Å": 2.27, "mean_Å": 2.27}, "O": {"count": 5, "shortest_Å": 2.02, "mean_Å": 2.21}, "Ta": {"count": 8, "shortest_Å": 3.14, "mean_Å": 3.35}}, "charge_e": 2.49, "volume_Å³": 12.3, "moment_μB": 0.0, "atoms_near": "O 1.31 1.51 -0.24; O 0.40 0.82 1.93; O 0.40 -1.88 0.93; O -1.79 -1.38 -0.11; N -1.65 1.25 -0.94; O 2.17 -0.81 -1.02; N -2.31 0.15 1.99; Ta 1.49 -1.11 2.53; Ta -3.18 0.25 0.08; Ta -0.28 2.90 -1.33; Ta 2.43 1.34 1.61; Ta -1.69 -1.91 1.97; N -0.03 -3.00 -1.66; Ta 1.84 -2.79 -0.81; N -1.02 3.28 0.64; O 1.20 2.02 -2.59"}, "moving_most_across_the_top": "O, 2.5 Å from the guest", "at_the_end": {"neighbours": {"N": {"count": 3, "shortest_Å": 2.13, "mean_Å": 2.46}, "O": {"count": 3, "shortest_Å": 2.08, "mean_Å": 2.16}, "Ta": {"count": 6, "shortest_Å": 3.11, "mean_Å": 3.32}}, "charge_e": 2.5, "volume_Å³": 13.0, "moment_μB": 0.0}, "jump_Å": 2.92, "neighbours_left_behind": 10, "other_atoms_that_moved_over_1_Å": [], "band": [[0.0, 0.0], [0.6, 0.05], [1.4, 0.96], [1.8, 0.75], [2.2, 0.78], [2.0, 0.03], [2.1, 0.05], [3.0, -0.32], [3.3, -0.5], [3.0, 0.29], [2.9, 0.76]], "band's_warnings": ["neb_end_point"], "other_bands'_tops_eV": ["0.96", "1.00", "1.66 (unfinished)"], "moved_with_spin": false, "rise_in_the_cell's_pressure_from_start_to_top_GPa": -0.54}, "notes_on_the_results": {"doubts": ["Between its ends the band dips 0.5 eV below both, so the barrier isn't that of leaving the lowest state on the way."]}}], "run_times": ["a search for paths on the learned potential PET-MAD-S 1.6 (113 atoms): 5,946 s on 16 vCPUs (AMD EPYC).", "r²SCAN relaxations and elastic bands in our DFT code, for a guest in a void, 15 runs (113 atoms): 38 to 180 s each on one H100.", "searches for saddles and their ends with a learned potential, and not DFT, 7 runs (113 atoms): 53 to 154 s each on one shared H100.", "searches for lower electronic states, and single points in r²SCAN, PBEsol and RPBE, in our DFT code, 8 runs (112 to 113 atoms): 49 to 192 s each on one H100.", "a search for paths on the learned potential PET-MAD-S 1.6 (113 atoms): 1,122 s on 4 vCPUs (Intel Xeon).", "r²SCAN relaxation of an element's crystal in our DFT code (2 atoms): 45 s on 8 vCPUs (AMD EPYC).", "PBEsol relaxation of an element's crystal in our DFT code (2 atoms): 43 s on 8 vCPUs (Intel Xeon).", "RPBE relaxation of an element's crystal in our DFT code (2 atoms): 94 s on 8 vCPUs (Intel Xeon).", "searches for lower electronic states, and single points in r²SCAN, PBEsol and RPBE, in our DFT code, 2 runs (112 atoms): 53 to 59 s each on one H200."]}